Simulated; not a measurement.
{"formula": "SrCeAsP", "space_group": "R3m", "property": "relaxed structure and formation energy", "method": {"name": "r²SCAN+rVV10", "program": "dft", "known_error": "On compounds with a large volume per atom in our tests, it missed measured formation enthalpies by 0.06 eV per atom and volumes by 1.7% on average. Its competing phases and elements may have used any of our builds. Put on one zero, their energies agreed within 0.13 meV per atom in nine of ten, but about one magnetic run in fifty ended in another state."}, "notes": ["A learned potential took the relaxation's first steps, and DFT finished it. No distortion of lower symmetry was looked for, except any that an order of spins or orbitals brings, so the crystal may be unstable against one.", "The hull is built from a list of measured and predicted phases of these elements, in the same method. Most of those were relaxed by a learned potential and then loosely by DFT, which in a few left the potential's cell as it was.", "Our list of phases has no other structure of this formula, so none was compared.", "r²SCAN leaves the 4f electron of trivalent Ce at the Fermi level, which can make an insulator a metal. A partly filled 4f shell has several states in r²SCAN, and a calculation can end in one that is up to 0.1 eV per atom above the lowest."], "caution": "Some of these results are doubtful; see the notes after them.", "structure": {"cell": {"a": 4.253, "c": 20.973}, "sites": [["Sr", "3a", 0, 0, 0], ["Ce", "3a", 0, 0, 0.4961], ["As", "3a", 0, 0, 0.2387], ["P", "3a", 0, 0, 0.759]], "relaxed_in": "r²SCAN+rVV10", "before_relaxation": {"source": "a calculated one from the Alexandria database", "space_group": "R3m", "cell": {"a": 4.276, "c": 21.075}, "sites": [["Sr", "3a", 0, 0, 0], ["Ce", "3a", 0, 0, 0.4955], ["As", "3a", 0, 0, 0.2381], ["P", "3a", 0, 0, 0.7592]]}}, "values": {"formation_energy_eV_per_atom": -1.508, "energy_above_hull_meV_per_atom": 7, "cohesive_energy_eV_per_atom": 4.73, "band_gap_eV": 0.76, "gap_is_direct": false, "least_direct_gap_eV": 0.8, "density_g_per_cm3": 5.06, "volume_Å3_per_atom": 27.38, "magnetic_order": "none", "dimensions_of_bonding": 3, "is_polar": true, "nearest_neighbours_Å": {"Ce–P": 2.87, "Ce–As": 2.93, "Sr–P": 3.13}, "neighbours": {"Sr": "3 P at 3.13 Å and 3 As at 3.16 Å [SrP₃As₃ octahedron, angles 85 to 95°]", "Ce": "3 P at 2.87 Å and 3 As at 2.93 Å [CeP₃As₃ octahedron, angles 85 to 96°]", "As": "3 Ce at 2.93 Å and 3 Sr at 3.16 Å", "P": "3 Ce at 2.87 Å and 3 Sr at 3.13 Å"}, "lowest_mixture_of_other_formulas": [{"formula": "SrAs", "space_group": "P-62m", "share_of_atoms": 0.5, "formation_energy_eV_per_atom": -1.297, "structure_is_from": "the Materials Project"}, {"formula": "CeP", "space_group": "Fm-3m", "share_of_atoms": 0.5, "formation_energy_eV_per_atom": -1.735, "structure_is_from": "the Materials Project"}], "energy_above_that_mixture_meV_per_atom": 7}, "notes_on_the_results": {"notes": ["Through its 3 As and 3 P, Sr shares edges with 6 Sr and 6 Ce, and corners with 6 Ce. Through its 3 As and 3 P, Ce shares edges with 6 Sr and 6 Ce, and corners with 6 Sr.", "The formation energy is relative to fcc Sr (ferromagnetic in r²SCAN+rVV10, unlike the real metal; the moments lower that metal by about 8 meV per Sr atom), fcc Ce, grey As and black P (measured enthalpies usually start from red P or else from white P, which lies higher).", "No moments survive from a start with parallel spins.", "The band gap is indirect, from Γ to the zone-boundary point k = (0, 0, 1.5). The least direct gap lies at Γ. Here k is in the reciprocal axes of the conventional cell.", "At its size, the gap in r²SCAN+rVV10 is typically 20 to 40% too narrow, by our tests, and can be under half the real one.", "Its Ce comes out tetravalent, with no moment, which is doubtful in a compound without N, O, F or Cl: in our tests Ce was trivalent in all 30 such compounds that had a gap and a measured structure, though most of their formulas ask for that. So the real crystal, if it exists, may have moments on Ce, and then a narrower gap or none, whatever the method's usual error."]}, "run_times": {"relaxation_and_ground_state": ["The learned potential PET-MAD, first guess at the structure, which DFT may not use (4 atoms): 14 s on 4 vCPUs (AMD EPYC).", "r²SCAN+rVV10 single point, 2 runs (4 atoms): 4 s (108 k-points, spin-polarised) and 13 s (392 k-points) on 4 vCPUs.", "r²SCAN+rVV10 relaxation (4 atoms, 196 k-points, 4 steps): 18 s on 4 vCPUs (Intel Xeon).", "r²SCAN+rVV10 single point with band energies, 2 runs (4 atoms, 242 k-points): 16 s (bands at 18 k-points) and 28 s (bands at 150 k-points) on 4 vCPUs (Intel Xeon).", "Together these used 6.2 vCPU-minutes."]}}